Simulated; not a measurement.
{"formula": "Sc3In3ZrSe8", "space_group": "R-3m", "property": "lattice thermal conductivity", "of": {"temperature_K": 600}, "method": {"name": "the phonons' Boltzmann equation with three-phonon, four-phonon and isotope scattering but none by electrons, and wave-like tunnelling between branches, on forces from r²SCAN+rVV10", "program": "The DFT code, phono3py 4.13 and FourPhonon 1.3, with our own scripts for the force constants", "known_error": "In our tests near 300 K, some in PBEsol, crystals that were too anharmonic for this method or had imaginary modes came out at 0.3 to 4 times the measured value."}, "notes": ["The crystal is taken as perfectly ordered, and any mixing of its elements on one kind of site, as in a solid solution, would usually lower the conductivity, and greatly if their masses differ widely.", "An element's sites are numbered in the order in which the structure lists them.", "The supercells' electrons are smeared by 0.2 eV, which weakens any anomaly that comes from the Fermi surface.", "Wavevectors q are in the reciprocal axes of the conventional cell."], "caution": "Some of these results are doubtful; see the notes after them.", "values": {"conductivity_W_per_m_K": null}, "structure": {"cell": {"a": 7.719, "c": 22.773}, "sites": [["Sc", "9d", 0.5, 0, 0.5], ["In", "9e", 0.5, 0, 0], ["Zr", "3b", 0, 0, 0.5], ["Se", "6c", 0, 0, 0.2335], ["Se", "18h", 0.1662, 0.8338, 0.568]], "relaxed_in": "r²SCAN+rVV10", "starting_structure": "a calculated one from the Alexandria database"}, "ground_state": {"method": "r²SCAN+rVV10", "program": "dft", "energy_above_hull_meV_per_atom": 26, "magnetic_order": "none"}, "notes_on_the_results": {"notes": ["The conductivity isn't settled, since at 600 K the calculated widths of its phonons are on average 14.7% of their frequencies, and we trust this perturbation theory only up to 8%. Without four-phonon scattering, whose calculated rates are unsure once they are so high, the mean width would be 6.6%. The fitted force constants give no imaginary phonon.", "The solution itself came to 0.51 W/(m K), as a mean over directions. That and the figures below may be far off, and count as no values. In our tests, crystals that were too anharmonic mostly came out at 0.4 to 0.9 times their measured conductivities, but CuI at 4 times. The force constants were fitted to the forces in 84 randomly displaced supercells, without the long-range forces of Born charges, which need a gap.", "By direction, the solution came to 0.65 W/(m K) in the plane of a and b, and 0.24 along c.", "In r²SCAN+rVV10 the crystal has no gap, or one of under 0.1 eV. Heat that electrons carry, which is most of a good metal's, is left out, and so is their scattering of phonons. In our test, InAs, InSb and black phosphorus, whose calculated gaps are under 0.1 eV, came within 13% of their measured conductivities. Cu, TiC and θ-TaN came within 15% of the lattice's part in published calculations that have that scattering, but W was 4 times as high. Al was about 2 to 3.5 times as high as published even without it. TiN, HfN, TaC and NbC, which were checked for their high values, were 4 to 9 times as high as published lattice parts.", "The heat capacity is 1.57 MJ/(m³ K). In displacements as large as classical thermal motion's, the cubic forces are 29% of the harmonic ones. The strongest bonds set that figure, which says little of a loosely held atom. Over all the modes, most of which carry little heat, the phonons' widths are on average 14.7% of their frequencies, and would be 6.6% without four-phonon scattering. Four-phonon collisions make 34% of the scattering of those that carry the heat.", "Half of the heat is carried by phonons below 66 cm⁻¹, and nine tenths below 221, in a spectrum that reaches 284. Half is carried by free paths of over 1.1 nm, in modes that hold 4.1% of the heat capacity. Half is carried by phonons that are faster than 1.8 km/s, and half by those that live longer than 0.73 ps. These medians follow whichever modes still carry the heat, so more scattering can raise them. Those figures are of the mean over directions. In the worst one, half of the heat is carried by modes that hold 0.29% of the heat capacity, and the carriers' velocities have a median component that way of 1.2 km/s, and their lifetimes a median of 2.7 ps. In the best, those are 3.0%, 1.4 km/s and 0.64 ps.", "By frequency, in steps of 25 cm⁻¹ from zero, the shares of the heat are 26, 16, 11, 8, 4, 4, 4, 5, 13 and 6%, with 4% above 250. By branch, counted from the lowest at each wavevector, the first 6 carry 15, 17, 5, 2, 1 and 2%, and the other 39 together 58%.", "These are the 8 modes with the largest shares of the heat on this mesh of 441 wavevectors, each with its number of equivalent wavevectors, its frequency, speed and lifetime, and their joint share: branch 2 at q = (1/7, 0, 0), ×6, 18 cm⁻¹, 2.4 km/s, 12 ps, 7.4%; branch 2 at q = (0, 1/7, 1/3), ×6, 17 cm⁻¹, 2.0 km/s, 13 ps, 4.3%; branch 3 at q = (0, 0, 1/3), ×2, 17 cm⁻¹, 3.5 km/s, 8.0 ps, 2.3%; branch 1 at q = (1/7, 0, 0), ×6, 15 cm⁻¹, 2.1 km/s, 4.2 ps, 1.9%; branch 1 at q = (1/7, 0, 2/3), ×6, 25 cm⁻¹, 2.0 km/s, 6.7 ps, 1.7%; branch 1 at q = (0, 1/7, 1/3), ×6, 17 cm⁻¹, 1.8 km/s, 6.2 ps, 1.6%; branch 1 at q = (1/7, 0, 1/3), ×6, 20 cm⁻¹, 2.1 km/s, 4.2 ps, 1.6%; branch 2 at q = (1/7, 0, 1/3), ×6, 23 cm⁻¹, 2.5 km/s, 2.6 ps, 1.3%. The modes nearest Γ also stand for the longer waves that the mesh misses, so their shares, and those of the lowest frequencies, depend on the mesh. The four-phonon rates are sampled at random, so the lifetime and share of a mode that is scattered mostly that way can be far off.", "It would be 49% higher without four-phonon scattering, the same with one isotope of each element, and the same by relaxation times, which treat every collision as resisting the flow. Tunnelling between modes gives 46% of it, or 0.24 W/(m K), which is left out of the shares of the heat above. Our own correction for the longest sound waves, which phono3py's mesh samples poorly, gives 5% of the conductivity. In grains of 100 nm, whose walls scatter every phonon, it is 0.50 W/(m K), or 98% as much. That includes 0.24 W/(m K) of tunnelling, which was calculated again with the walls' scattering added to the modes' widths. Of the heat in those grains, tunnelling aside, half is carried below 71 cm⁻¹ and nine tenths below 224, and the lowest three branches carry 34%. With tunnelling, the conductivity within such a grain is 0.63 W/(m K) along a, 0.63 along b and 0.23 along c. Tunnelling isn't calculated again for the mean values without four-phonon scattering and with one isotope of each element, but is held at 0.24 W/(m K).", "By the fitted force constants, the lowest optical mode at Γ is 32 cm⁻¹, moving the atoms mostly perpendicular to c, with 97% of its kinetic energy on In; and the lowest mode of the waves that double the cell, at q = (0, 1/2, 1), is 27 cm⁻¹, with 47% of its kinetic energy on In, 43% on Se (27% on Se2 and 15% on Se1) and 11% on Sc. Under 40 cm⁻¹ the fit can be off by tens of cm⁻¹, and can hide a weak instability. A mode can be low because its atoms are heavy, so these shares needn't show which atom is held most loosely.", "At 600 K its phonons are strongly damped. Heat then also shifts their frequencies, which is left out, and can change the value by a third or more.", "A separate calculation of its harmonic spectrum, by frozen waves, found no imaginary mode at its own wavevectors.", "The remaining notes are on the crystal's structure and ground state.", "The ground state's bands, in r²SCAN+rVV10, touch or overlap only slightly, and that functional can close a real gap."]}, "run_times": {"this_property": ["Drawing of randomly displaced supercells: 1 s on 4 vCPUs (AMD EPYC).", "r²SCAN+rVV10 single point, 88 runs: from 29 s (60 atoms, 12 k-points) to 2.2 min (75 atoms, 24 k-points) on 16 vCPUs, summing to 82 min.", "phono3py and FourPhonon, phonon Boltzmann transport with three-phonon scattering and randomly sampled four-phonon processes, after a fit of force constants to given forces (15 atoms, 441 three-phonon q-points): 3.4 min on 16 vCPUs (AMD EPYC).", "Together these used 23 vCPU-hours."]}}